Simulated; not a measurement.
{"formula": "Fe4OF6", "space_group": "C2/c", "property": "magnetic ordering temperature, exchange couplings and magnons", "method": {"name": "r²SCAN+U (U = 2.5 eV on Fe) fit to collinear orders' energies, with a classical Monte Carlo", "program": "The DFT code and UppASD 6.0.2", "known_error": "On oxides and fluorides with a U it was mostly too low, and came within a quarter of the measured ordering temperature for 7 of 9 in our first test but only 1 of 11 in a second, where it gave 0.1 to 2 times the measured one, and it was far too high for a ferromagnetic iodide."}, "notes": ["These values belong to the calculated collinear order, which may well not be the real one, and another order would have others.", "The couplings are from the energies of collinear orders, with the relaxed crystal held. 23 runs were made, in cells of up to 44 atoms. The k-meshes have 20 to 40 points.", "The Curie–Weiss temperature is much rougher than an ordering temperature, and can have the wrong sign where couplings compete.", "A coupling's neighbours are the number of such pairs that an atom of its first site has, on average.", "With the same couplings, quantum spins S would have mean-field and Curie–Weiss temperatures (S + 1)/S times as large as these classical ones.", "With a U the couplings and magnons may still be too strong. Classical spins order too low, which can hide that in the temperature.", "An element's sites are numbered as they come in the structure.", "The remaining notes are on the crystal's structure and ground state.", "In our tests on five chlorides and bromides, the gap in r²SCAN with a U was up to 1.5 eV too narrow. We have tested no fluoride, whose gap may be several eV too narrow.", "r²SCAN+U can choose the wrong magnetic order, or give one to a crystal that really has none."], "caution": "The crystal's structure or ground state is in some doubt; see the notes after the results.", "structure": {"cell": {"a": 9.873, "b": 10.068, "c": 5.113, "beta": 88.44}, "sites": [["Fe", "8f", 0.1138, 0.1407, 0.0307], ["Fe", "8f", 0.1283, 0.3819, 0.4437], ["O", "4e", 0, 0.255, 0.25], ["F", "4e", 0, 0.5441, 0.25], ["F", "4e", 0, 0.9651, 0.25], ["F", "8f", 0.2104, 0.2705, 0.7465], ["F", "8f", 0.2379, 0.4681, 0.1289]], "relaxed_in": "r²SCAN+U (U = 2.5 eV on Fe)", "starting_structure": "a calculated one from the Materials Project"}, "values": {"neel_temperature_K": null, "mean_field_temperature_K": null, "curie_weiss_temperature_K": -155, "model_keeps_the_order": null, "magnon_bandwidth_meV": null, "mean_spins_with_what_they_induce_μB": {"Fe1": 4.0, "Fe2": 4.0}, "chief_couplings": [{"pair": "Fe1–Fe1", "distance_Å": 3.13, "neighbours": 1, "spins": "opposed", "J_meV": -18.1}, {"pair": "Fe1–Fe1", "distance_Å": 3.64, "neighbours": 1, "spins": "opposed", "J_meV": -1.1}, {"pair": "Fe1–Fe1", "distance_Å": 3.82, "neighbours": 2, "spins": "parallel", "J_meV": -1.0}, {"pair": "Fe1–Fe2", "distance_Å": 3.22, "neighbours": 1, "spins": "parallel", "J_meV": -5.4}, {"pair": "Fe1–Fe2", "distance_Å": 3.41, "neighbours": 1, "spins": "opposed", "J_meV": -11.3}, {"pair": "Fe1–Fe2", "distance_Å": 3.48, "neighbours": 1, "spins": "opposed", "J_meV": -2.6}, {"pair": "Fe1–Fe2", "distance_Å": 3.65, "neighbours": 1, "spins": "opposed", "J_meV": -3.1}, {"pair": "Fe1–Fe2", "distance_Å": 3.76, "neighbours": 1, "spins": "opposed", "J_meV": -0.9}, {"pair": "Fe1–Fe2", "distance_Å": 3.86, "neighbours": 1, "spins": "parallel", "J_meV": -2.0}, {"pair": "Fe2–Fe2", "distance_Å": 3.49, "neighbours": 2, "spins": "parallel", "J_meV": -1.8}, {"pair": "Fe2–Fe2", "distance_Å": 3.64, "neighbours": 1, "spins": "opposed", "J_meV": -1.5}, {"pair": "Fe2–Fe2", "distance_Å": 3.97, "neighbours": 1, "spins": "opposed", "J_meV": -3.5}]}, "ground_state": {"method": "r²SCAN+U", "program": "dft", "energy_above_hull_meV_per_atom": 36, "magnetic_order": "antiferromagnetic"}, "notes_on_the_results": {"notes": ["They are fitted to E = −Σ J e·e over pairs of unit vectors, so a positive J favours parallel spins. There are 16 couplings, out to 4.0 Å, which take in those of longer bonds. Of the couplings, 4 are too small to tell from none, and taken as none. The fit misses the energies by 0.26 meV per spin, where those energies span 30 meV per spin.", "All of one atom's couplings add up to: Fe1 +27.7, Fe2 +11.9 meV. In such a sum each counts as positive where it favours this order. In the model, parallel spins lie 30 meV per spin above this order, with the structure held.", "Cooled in UppASD, the model ends in a spiral or canted state, 0.31 meV per spin below this order. That gain is 3.1% of the cooled state's energy. In that state the Fe1–Fe2 pairs at 3.22 Å that are parallel in this order have a mean cosine of +0.44, and the Fe1–Fe2 pairs at 3.86 Å that are parallel in this order have a mean cosine of +0.17. The gain is under twice what the fit misses its own energies by, so it doesn't show which state is really lower.", "In a classical Monte Carlo (UppASD) the cooled state orders at 20 K, against 90 K in mean field. Since that state isn't the collinear order that was calculated, neither of its temperatures is given as a value.", "The remaining notes are on the crystal's structure and ground state.", "The lowest calculated mixture of competing phases rests on the fitted energy of Fe, with which that metal's compounds are usually off by 0.1 eV for each of its atoms, and seldom by over 0.3. Alloys and other metal-rich compounds of Fe are left out in r²SCAN+U, and one of them might lower the mixture."]}, "run_times": {"this_property": ["r²SCAN+U single point, 7 runs (22 atoms, 40 k-points, spin-polarised): 19 to 46 s each on 4 vCPUs (AMD EPYC), summing to 4.0 min.", "r²SCAN+U single point, 16 runs (spin-polarised): from 11 s (22 atoms, 40 k-points) to 41 s (44 atoms, 24 k-points) on 16 vCPUs, summing to 6.7 min.", "UppASD, classical Heisenberg Monte Carlo temperature scan with the model's ground state (8 spins and 40 couplings per cell, supercells of some thousands of spins): 30 s on 16 vCPUs (Intel Xeon).", "Together these used 2.2 vCPU-hours."]}}